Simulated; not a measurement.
{"formula": "SrIn", "space_group": "Fdd2", "property": "surface energy and work function", "of": {"face": "(1 3 1)", "terminations": ["2 Sr, with In at 0.33 Å beneath it as cut", "Sr, with Sr at 0.21 Å and In at 0.56 Å beneath it as cut"]}, "method": {"name": "r²SCAN on a slab", "program": "dft", "known_error": "In our r²SCAN tests, work functions were 0.2 eV too low on average and up to 0.7 (37 faces of 16 crystals), and five elements' mean surface energies within 21% of measurement; compounds' are untested."}, "notes": ["The surface stress is rough: in our test on one face of a metal, it went from 0.8 to 1.9 N/m with the mesh and the thickness.", "The slab's two sides differ, so its energy and stress are their means, and any pair of numbers is in the order of the terminations.", "The slab is bare and stoichiometric. A learned potential (PET-OMat) chose its cut and starting positions, from which r²SCAN relaxed it, with its middle held. A reconstruction may have been missed, and no other thickness was tried."], "caution": "Some of these results are doubtful; see the notes after them.", "structure": {"cell": {"a": 10.087, "b": 25.97, "c": 8.411}, "sites": [["Sr", "16b", 0.101, 0.0701, 0], ["Sr", "16b", 0.1047, 0.3266, 0.7647], ["In", "16b", 0.1193, 0.2129, 0.962], ["In", "16b", 0.1247, 0.4648, 0.8014]], "relaxed_in": "r²SCAN", "starting_structure": "a calculated one from the Materials Project", "slab": {"atoms": 48, "thickness_A": 15.5, "surface_cell": {"a": 6.57, "b": 16.27, "gamma": 95.3}}}, "values": {"mean_surface_energy_J_per_m2": 0.65, "work_function_eV": [2.74, 2.83], "mean_tensile_surface_stress_averaged_over_directions_N_per_m": 0.2, "outer_atoms_move_out_from_slab_middle_A": [{"Sr": {"least": -0.09, "greatest": 0.03}}, {"Sr": -0.04}]}, "ground_state": {"method": "r²SCAN", "program": "dft", "energy_above_hull_meV_per_atom": 0, "magnetic_order": "none"}, "notes_on_the_results": {"notes": ["Relaxing moves In atoms by up to 1.0 Å, so the values are of a face that has rearranged, and may no longer end as it was cut.", "The cut breaks 15.0 Sr–In (3.36 to 3.74 Å), 9.4 Sr–Sr (4.06 to 4.35 Å) and 2.8 In–In (3.19 to 3.45 Å) bonds per nm², for the two new faces together.", "Another cut of this face gives 0.66 J/m², as the mean of its two sides.", "The remaining notes are on the crystal's structure and ground state.", "The ground state's bands, in r²SCAN, touch or overlap only slightly, and that functional can close a real gap."]}, "run_times": {"this_property": ["The learned potential PET-OMat, first guess at the structure, which DFT may not use (16 atoms): 9 s on 4 vCPUs (AMD EPYC).", "The learned potential PET-OMat, screening and relaxations of candidate slabs, 3 runs (at most 112 atoms): from 2.3 min (1 face) to 3.0 min (13 faces) on 16 vCPUs, summing to 7.7 min.", "r²SCAN relaxation in a fixed cell, 5 runs (cell with vacuum): from 32 s (16 atoms, 36 k-points, 4 steps) to 4.0 min (48 atoms, 18 k-points, 8 steps) on 16 vCPUs (AMD EPYC), summing to 13 min.", "r²SCAN single point, 9 runs: from 30 s (16 atoms, 81 k-points, cell with vacuum) to 3.9 min (64 atoms, 20 k-points, cell with vacuum) on 16 vCPUs (AMD EPYC), summing to 17 min.", "Together these used 10 vCPU-hours.", "These runs were for 5 cuts of its faces together."]}}